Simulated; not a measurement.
{"series": "Wet etching of Si(OH)₃–OHf(OH)₃, with 3 further water molecules", "what_changes": "the etchant", "about": "These values are gathered from the members' own records, and the series may have further members that aren't given here. A pair of members is compared in the methods that have both. The methods disagree on it if two put it in opposite orders, each by more than any stated margin, and it's otherwise too close to tell if one is within that margin. Signs are counted likewise. A percentage is null where the mean size is within the margin. Agreement between methods doesn't show that they're right.", "quantities": [{"quantity": "the free-energy barrier at 25 °C, in kJ/mol, as the largest rise from the separate reactants, their complex or an intermediate", "methods_and_checks": ["Each cluster is a free molecule, whose name gives the bond that breaks after a dash, or as atoms 1 and 2 of its SMILES, and one step's rate isn't a film's etch rate. The functionals' values are def2-TZVPD single points by PySCF 2.15.1, in SMD water unless another continuum is named, on B3LYP-D4's structures, which a learned potential proposed, and with B3LYP-D4's vibrations. Any CCSD(T) is Psi4 1.11's DLPNO, with MP2's correction to the basis limit and ωB97M-V's solvation. The separate reactants are the cluster alone, and the etchant with its waters, each at 1 mol/L but for water, which is pure. Every method's barrier is along the path whose top is the lowest found by ωB97M-V, though it may start from a minimum beside that path, and every method's highest free energy is on that same path, which needn't be the lowest by the other methods. These calculations missed their check against measurements. ωB97M-V's barriers are 13 kJ/mol (17%) off on average for molecules in water, and order 49 of 53 clearly different pairs rightly, but its differences are about as far off as the measured ones are large. Against films' etch rates it's 27 kJ/mol (30%) off for Si, Ge and their compounds, and 44 (54%) too low for metals' oxides. It orders only 24 of 35 clear pairs of films rightly, and wrongly makes nitride faster than silica in dilute HF, and Ge slower than Si in H₂O₂.", "A metal starts with at most four neighbours here, fewer than it has in many solids, and so may react far more easily than its film. Its levels include its uptake of water, which is taken to be fast, so they aren't like for like with a nonmetal's. It can take up only the case's own few waters, which it shares with any second metal, so it may still have too few.", {"for": ["OH⁻", "H₃O⁺ (hydrolysis)", "water, helped by H₃PO₄"], "about": "Water's own path also runs in such a bath, so a barrier above water's doesn't mean that this etchant slows the step."}, {"for": ["HF with H₃O⁺"], "about": "The etchant's parts start together, and the cost of bringing them together from a dilute bath is left out."}], "members": [{"member": "water", "note": "Associative.", "ωB97M-V": 74.9, "PBE0-D3(BJ)": 76.6, "r²SCAN-D4": 70.4, "LC-ωPBE-D3(BJ)": 72.1, "ωB97M-V in C-PCM": 80.0}, {"member": "OH⁻", "note": "Associative.", "ωB97M-V": 78.6, "PBE0-D3(BJ)": 84.8, "r²SCAN-D4": 82.0, "LC-ωPBE-D3(BJ)": 80.9, "ωB97M-V in C-PCM": 80.8}, {"member": "H₃O⁺ (hydrolysis)", "note": "Associative.", "ωB97M-V": 75.0, "PBE0-D3(BJ)": 76.1, "r²SCAN-D4": 72.5, "LC-ωPBE-D3(BJ)": 72.8, "ωB97M-V in C-PCM": 75.4}, {"member": "HF", "note": "Associative.", "ωB97M-V": 63.5, "PBE0-D3(BJ)": 61.9, "r²SCAN-D4": 53.7, "LC-ωPBE-D3(BJ)": 61.1, "ωB97M-V in C-PCM": 55.6}, {"member": "F⁻", "note": "Associative.", "ωB97M-V": 63.5, "PBE0-D3(BJ)": 62.1, "r²SCAN-D4": 55.2, "ωB97M-V in C-PCM": 64.9}, {"member": "HF₂⁻", "note": "Associative.", "ωB97M-V": 56.0, "PBE0-D3(BJ)": 66.6, "r²SCAN-D4": 61.1, "LC-ωPBE-D3(BJ)": 62.8, "ωB97M-V in C-PCM": 60.8}, {"member": "HF with H₃O⁺", "note": "Associative. Its zero leaves out the coming together of HF and H₃O⁺ from a dilute bath, whose free energy is +21 kJ/mol by ωB97M-V at 1 mol/L, from three waters round each. Its record lists a doubt.", "ωB97M-V": 59.3, "PBE0-D3(BJ)": 62.2, "r²SCAN-D4": 56.0, "LC-ωPBE-D3(BJ)": 61.0, "ωB97M-V in C-PCM": 53.5}, {"member": "H₃PO₄", "note": "Associative.", "ωB97M-V": 73.9, "PBE0-D3(BJ)": 82.7, "r²SCAN-D4": 78.6, "LC-ωPBE-D3(BJ)": 75.3, "ωB97M-V in C-PCM": 83.7}, {"member": "water, helped by H₃PO₄", "note": "Associative.", "ωB97M-V": 81.8, "PBE0-D3(BJ)": 86.2, "r²SCAN-D4": 84.1, "LC-ωPBE-D3(BJ)": 81.1, "ωB97M-V in C-PCM": 91.3}]}, {"quantity": "the path's highest free energy above the separate reactants at 25 °C, in kJ/mol", "methods_and_checks": ["Each cluster is a free molecule, whose name gives the bond that breaks after a dash, or as atoms 1 and 2 of its SMILES, and one step's rate isn't a film's etch rate. The functionals' values are def2-TZVPD single points by PySCF 2.15.1, in SMD water unless another continuum is named, on B3LYP-D4's structures, which a learned potential proposed, and with B3LYP-D4's vibrations. Any CCSD(T) is Psi4 1.11's DLPNO, with MP2's correction to the basis limit and ωB97M-V's solvation. The separate reactants are the cluster alone, and the etchant with its waters, each at 1 mol/L but for water, which is pure. Every method's barrier is along the path whose top is the lowest found by ωB97M-V, though it may start from a minimum beside that path, and every method's highest free energy is on that same path, which needn't be the lowest by the other methods. These calculations missed their check against measurements. ωB97M-V's barriers are 13 kJ/mol (17%) off on average for molecules in water, and order 49 of 53 clearly different pairs rightly, but its differences are about as far off as the measured ones are large. Against films' etch rates it's 27 kJ/mol (30%) off for Si, Ge and their compounds, and 44 (54%) too low for metals' oxides. It orders only 24 of 35 clear pairs of films rightly, and wrongly makes nitride faster than silica in dilute HF, and Ge slower than Si in H₂O₂.", "A metal starts with at most four neighbours here, fewer than it has in many solids, and so may react far more easily than its film. Its levels include its uptake of water, which is taken to be fast, so they aren't like for like with a nonmetal's. It can take up only the case's own few waters, which it shares with any second metal, so it may still have too few.", {"for": ["OH⁻", "H₃O⁺ (hydrolysis)", "water, helped by H₃PO₄"], "about": "Water's own path also runs in such a bath, so a barrier above water's doesn't mean that this etchant slows the step."}, {"for": ["HF with H₃O⁺"], "about": "The etchant's parts start together, and the cost of bringing them together from a dilute bath is left out."}], "members": [{"member": "water", "ωB97M-V": 22.8, "PBE0-D3(BJ)": 35.9, "r²SCAN-D4": 16.9, "LC-ωPBE-D3(BJ)": 24.8, "ωB97M-V in C-PCM": 1.2}, {"member": "OH⁻", "ωB97M-V": -9.2, "PBE0-D3(BJ)": 14.3, "r²SCAN-D4": -3.8, "LC-ωPBE-D3(BJ)": 3.0, "ωB97M-V in C-PCM": -37.5}, {"member": "H₃O⁺ (hydrolysis)", "ωB97M-V": 12.8, "PBE0-D3(BJ)": 30.1, "r²SCAN-D4": 16.2, "LC-ωPBE-D3(BJ)": 20.1, "ωB97M-V in C-PCM": -6.7}, {"member": "HF", "ωB97M-V": 1.3, "PBE0-D3(BJ)": 13.2, "r²SCAN-D4": -8.6, "LC-ωPBE-D3(BJ)": 3.3, "ωB97M-V in C-PCM": -19.7}, {"member": "F⁻", "ωB97M-V": 14.5, "PBE0-D3(BJ)": 25.8, "r²SCAN-D4": 1.8, "LC-ωPBE-D3(BJ)": 20.8, "ωB97M-V in C-PCM": -15.4}, {"member": "HF₂⁻", "ωB97M-V": 6.1, "PBE0-D3(BJ)": 25.0, "r²SCAN-D4": 2.1, "LC-ωPBE-D3(BJ)": 18.0, "ωB97M-V in C-PCM": -18.8}, {"member": "HF with H₃O⁺", "ωB97M-V": -33.7, "PBE0-D3(BJ)": -13.2, "r²SCAN-D4": -30.2, "LC-ωPBE-D3(BJ)": -26.1, "ωB97M-V in C-PCM": -51.3}, {"member": "H₃PO₄", "ωB97M-V": -2.7, "PBE0-D3(BJ)": 16.6, "r²SCAN-D4": 0.9, "LC-ωPBE-D3(BJ)": 2.4, "ωB97M-V in C-PCM": -12.7}, {"member": "water, helped by H₃PO₄", "ωB97M-V": 0.8, "PBE0-D3(BJ)": 15.4, "r²SCAN-D4": 2.9, "LC-ωPBE-D3(BJ)": 1.6, "ωB97M-V in C-PCM": -4.5}], "agreement": {"margin": 4.0, "all methods": {"on_each_member's_sign": {"agree": 1, "disagree": 7, "too_close_to_tell": 1}, "on_each_pair's_order": {"agree": 19, "disagree": 4, "too_close_to_tell": 13}}, "PBE0-D3(BJ) against ωB97M-V": {"on_each_member's_sign": {"agree": 5, "disagree": 1, "too_close_to_tell": 3}, "on_each_pair's_order": {"agree": 28, "disagree": 0, "too_close_to_tell": 8}, "mean_difference": 16.7, "mean_absolute_difference_as_percent_of_the_mean_size": 144.8, "mean_absolute_difference_in_changes_between_members_as_percent_of_their_mean_size": 27.4}, "r²SCAN-D4 against ωB97M-V": {"on_each_member's_sign": {"agree": 3, "disagree": 0, "too_close_to_tell": 6}, "on_each_pair's_order": {"agree": 25, "disagree": 1, "too_close_to_tell": 10}, "mean_difference": -1.61, "mean_absolute_difference_as_percent_of_the_mean_size": 48.6, "mean_absolute_difference_in_changes_between_members_as_percent_of_their_mean_size": 41.7}, "LC-ωPBE-D3(BJ) against ωB97M-V": {"on_each_member's_sign": {"agree": 5, "disagree": 0, "too_close_to_tell": 4}, "on_each_pair's_order": {"agree": 26, "disagree": 0, "too_close_to_tell": 10}, "mean_difference": 6.13, "mean_absolute_difference_as_percent_of_the_mean_size": 53.1, "mean_absolute_difference_in_changes_between_members_as_percent_of_their_mean_size": 26.6}, "ωB97M-V in C-PCM against ωB97M-V": {"on_each_member's_sign": {"agree": 2, "disagree": 3, "too_close_to_tell": 4}, "on_each_pair's_order": {"agree": 25, "disagree": 3, "too_close_to_tell": 8}, "mean_difference": -19.8, "mean_absolute_difference_as_percent_of_the_mean_size": 171.4, "mean_absolute_difference_in_changes_between_members_as_percent_of_their_mean_size": 51.0}}}, {"quantity": "the free energy of the whole reaction with the neutral reagent, between separate molecules with no explicit water at 25 °C, in kJ/mol", "methods_and_checks": ["Each cluster is a free molecule, whose name gives the bond that breaks after a dash, or as atoms 1 and 2 of its SMILES, and one step's rate isn't a film's etch rate. The functionals' values are def2-TZVPD single points by PySCF 2.15.1, in SMD water unless another continuum is named, on B3LYP-D4's structures, which a learned potential proposed, and with B3LYP-D4's vibrations. Any CCSD(T) is Psi4 1.11's DLPNO, with MP2's correction to the basis limit and ωB97M-V's solvation. The separate reactants are the cluster alone, and the etchant with its waters, each at 1 mol/L but for water, which is pure.", "Against eight measured equilibria, ωB97M-V's net reactions are 28 kJ/mol (109%) too favourable for the four in which HF replaces a borate's OH, and 6 (47%) off on average for the rest.", {"for": ["HF"], "about": "Against the NBS tables (Wagman et al., J. Phys. Chem. Ref. Data 11, Suppl. 2, 1982), ωB97M-V in SMD hydrates a lone HF 14 kJ/mol (43%) too weakly, and a water 4 kJ/mol (16%) too strongly, which by itself makes the side with HF too high."}], "members": [{"member": "water", "ωB97M-V": 15.2, "PBE0-D3(BJ)": 15.4, "r²SCAN-D4": 13.2, "LC-ωPBE-D3(BJ)": 17.0, "CCSD(T)": 17.6, "ωB97M-V in C-PCM": 15.5}, {"member": "HF", "ωB97M-V": -19.0, "PBE0-D3(BJ)": -17.5, "r²SCAN-D4": -23.0, "LC-ωPBE-D3(BJ)": -16.0, "CCSD(T)": -17.5, "ωB97M-V in C-PCM": -16.3}, {"member": "H₃PO₄", "ωB97M-V": 22.6, "PBE0-D3(BJ)": 22.4, "r²SCAN-D4": 21.6, "LC-ωPBE-D3(BJ)": 22.6, "CCSD(T)": 23.4, "ωB97M-V in C-PCM": 21.1}], "agreement": {"margin": 4.0, "all methods": {"on_each_member's_sign": {"agree": 3, "disagree": 0}, "on_each_pair's_order": {"agree": 3, "disagree": 0}}, "PBE0-D3(BJ) against ωB97M-V": {"on_each_member's_sign": {"agree": 3, "disagree": 0}, "on_each_pair's_order": {"agree": 3, "disagree": 0}, "mean_difference": 0.5, "mean_absolute_difference_as_percent_of_the_mean_size": 3.3, "mean_absolute_difference_in_changes_between_members_as_percent_of_their_mean_size": 4.1}, "r²SCAN-D4 against ωB97M-V": {"on_each_member's_sign": {"agree": 3, "disagree": 0}, "on_each_pair's_order": {"agree": 3, "disagree": 0}, "mean_difference": -2.33, "mean_absolute_difference_as_percent_of_the_mean_size": 12.3, "mean_absolute_difference_in_changes_between_members_as_percent_of_their_mean_size": 7.2}, "LC-ωPBE-D3(BJ) against ωB97M-V": {"on_each_member's_sign": {"agree": 3, "disagree": 0}, "on_each_pair's_order": {"agree": 3, "disagree": 0}, "mean_difference": 1.6, "mean_absolute_difference_as_percent_of_the_mean_size": 8.5, "mean_absolute_difference_in_changes_between_members_as_percent_of_their_mean_size": 7.2}, "CCSD(T) against ωB97M-V": {"on_each_member's_sign": {"agree": 3, "disagree": 0}, "on_each_pair's_order": {"agree": 3, "disagree": 0}, "mean_difference": 1.57, "mean_absolute_difference_as_percent_of_the_mean_size": 8.3, "mean_absolute_difference_in_changes_between_members_as_percent_of_their_mean_size": 3.8}, "ωB97M-V in C-PCM against ωB97M-V": {"on_each_member's_sign": {"agree": 3, "disagree": 0}, "on_each_pair's_order": {"agree": 3, "disagree": 0}, "mean_difference": 0.5, "mean_absolute_difference_as_percent_of_the_mean_size": 7.9, "mean_absolute_difference_in_changes_between_members_as_percent_of_their_mean_size": 10.1}}}]}